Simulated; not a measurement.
{"formula": "FeSi", "space_group": "P2_13", "property": "the optical frequencies, with the atoms that move in each", "method": {"name": "lattice dynamics at Γ, starting from the crystal as relaxed in RPBE", "program": "our DFT code", "run_in": "RPBE", "as_run": ["Our DFT code calculated the vibrations at Γ by perturbation theory in RPBE, for the relaxed crystal."], "in_general": "The harmonic frequencies at the zone centre of the primitive cell are calculated in the ground state's own method and magnetic order, for a metal or an insulator. They leave out the longitudinal shift, anharmonicity and the rest of the zone, so they can't show that a crystal is stable. Against 15 or more crystals' measurements, r²SCAN's and HSE06's highest frequency was typically 2 or 3% off, more if soft. Our DFT code gives the force constants, or VASP the forces on displaced atoms, from which our own scripts take them. The scripts impose the crystal's symmetry and the acoustic sum rule, and find the modes."}, "notes": ["Our DFT code calculated the vibrations at Γ by perturbation theory in RPBE, for the relaxed crystal."], "values": {"lowest_optical_vibration_at_Γ_in_cm⁻¹": 206, "highest_vibration_at_Γ_without_the_longitudinal_shift_in_cm⁻¹": 456}, "structure": {"cell": {"a": 4.475}, "sites": [["Fe", "4a", 0.1142, 0.1142, 0.1142], ["Si", "4a", 0.4093, 0.4093, 0.4093]], "relaxed_in": "RPBE", "starting_structure": "a calculated one from the Materials Project"}, "notes_on_the_results": {"notes": ["Optical vibrations at Γ in cm⁻¹, each with the element that has the largest share of its kinetic energy: 206 (×2, 57% Fe), 229 (×3, 66% Fe), 234 (98% Fe), 295 (×3, 64% Fe), 333 (×3, 51% Si), 333 (×2, 57% Si), 353 (×3, 64% Si), 397 (98% Si), 456 (×3, 82% Si). In a polar crystal these are the transverse frequencies.", "Each element's frequency in cm⁻¹, if one of its atoms moved in every primitive cell, all in step, with the other atoms held, as a root mean square over sites and directions: Fe 271 and Si 340. The root mean square of all the frequencies at Γ, with the three acoustic ones as zero, is 307 cm⁻¹."]}, "run_times": {"this_calculation": ["Our DFT code, RPBE DFPT Γ-point phonons with their ground state (8 atoms, 432 k-points): 17 s on 16 vCPUs (AMD EPYC)."]}}